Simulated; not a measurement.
{"formula": "MgO2", "space_group": "Pa-3", "property": "point defect", "of": {"defect": "Mg vacancy"}, "method": {"name": "r²SCAN supercell at one k-point, searched from several starting structures in PBEsol, corrected for its size, and set against HSE06's band edges", "program": "VASP 6.6.1, with our DFT code for the band edges and the permittivity, and pydefect 0.10.1 for the correction", "known_error": "This sort of defect wasn't checked systematically, but donors' levels deeper than 0.1 eV were 0.4 eV from measured ones on average, and anion vacancies' 0.6 eV; formation energies were 0.5 eV off for Schottky and Frenkel pairs, nearly all in halides, and a like calculation of neutral oxygen vacancies was 0.8 eV off."}, "notes": ["Two or more of the vacancy's holes can bond the anions around it in many ways, and the search began from few of those. In our tests on cations' vacancies a wider one lowered some states by over 1 eV, and changed the stable charges of 25 of 38, mostly by adding a positive one low in the gap. So at the charges that hold that many holes the energy may be too high, and a stable charge or a level may be missing or wrong.", "The remaining notes are on the crystal's structure and ground state.", "The gap in r²SCAN is typically 20 to 30% too narrow, by our tests."], "caution": "Some of these results are doubtful; see the notes after them.", "values": {"host_band_gap_eV": 6.36, "stable_charges": [1, 0, -1, -2], "further_charges_may_be_stable": true, "transition_levels": [{"charges": "+1/0", "above_valence_band_eV": 1.08, "below_conduction_band_eV": 5.28}, {"charges": "0/-1", "above_valence_band_eV": 1.8, "below_conduction_band_eV": 4.55}, {"charges": "-1/-2", "above_valence_band_eV": 2.47, "below_conduction_band_eV": 3.89}], "formation_energy_with_fermi_level_at_valence_band_top_eV": {"+1": 1.95, "0": 3.02, "-1": 4.83, "-2": 7.3}, "formation_energy_with_fermi_level_in_mid_gap_eV": 0.94, "growth_for_these_energies": {"chemical_potentials_from_elements_at_0_K_eV": {"Mg": -5.95}, "in_equilibrium_with": ["the phases into which the crystal would decompose, in its place", "solid MgO from the Materials Project"]}, "unpaired_electrons": {"+1": 3, "0": 2, "-1": 1, "-2": 0}, "capture_of_a_carrier": {"charge_before": -1, "captures": "electron", "zero_phonon_line_eV": 3.88, "relaxation_energy_eV": 0.55, "mean_phonon_energy_meV": 81, "huang_rhys_factor": 6.8, "classical_barrier_to_nonradiative_capture_eV": 5.08, "emission_peak_if_radiative_eV": 3.34, "emission_width_at_300_K_eV": 0.52}}, "structure": {"cell": {"a": 4.834}, "sites": [["Mg", "4a", 0, 0, 0], ["O", "8c", 0.4112, 0.4112, 0.4112]], "relaxed_in": "r²SCAN", "starting_structure": "a calculated one from the Materials Project"}, "ground_state": {"method": "r²SCAN", "program": "our DFT code", "energy_above_hull_meV_per_atom": 121, "magnetic_order": "none"}, "notes_on_the_results": {"notes": ["Charges from +2 to −2 were calculated, in a supercell of 96 atoms whose images lie 9.7 Å apart. There, at one mean-value k-point, away from Γ, VASP relaxed 15 defect structures with PBEsol, and then, with r²SCAN, the best at each charge that the defect held. A relaxation stops, often at its first step in the second functional, once it is predicted to gain under 4 meV more in the first or 8 meV in the second, and that gain is counted. One that runs out of steps may have up to 50 meV left. The size correction (after Kumagai and Oba) uses a static permittivity of 6.3.", "Aligned by the mean electrostatic potential, HSE06's valence-band top lies 0.95 eV below r²SCAN's, and its conduction-band bottom 0.75 eV above r²SCAN's, whose gap is 4.66 eV with the supercell's settings. Unless it is said below, a deep level stays put while those edges move, so its depth changes by that edge's shift.", "At a charge of 0, with two unpaired electrons and 65% of the atoms' spin on six O, its 6 nearest O (at first 2.08 Å away) move about 0.1 Å outwards. At a charge of −1, with one unpaired electron and 67% of the atoms' spin on six O, its 6 nearest O (at first 2.08 Å away) move about 0.15 Å outwards. At a charge of +1, with three unpaired electrons, its 6 nearest O (at first 2.08 Å away) move about 0.15 Å outwards. At a charge of −2, its 6 nearest O (at first 2.08 Å away) move about 0.15 Å outwards.", "By these energies the crystal can't form from O₂ at 1000 K and 1 bar (−1.10 eV for O), so, of the growths that its competing phases allow, the one that needs the least of that gas is taken, whether or not it is the best. These energies put the crystal 112 meV per atom above its competing phases of other formulas, so it is taken as level with them, which narrows the chemical potentials' range or fixes them.", "At a charge of −1 the defect can capture an electron from the conduction-band bottom, which frees 3.88 eV. The atoms then move, by 0.6 amu^½ Å in mass-weighted distance, and give 0.55 eV to phonons, so the emission peaks at 3.34 eV. Of that relaxation, 0.35 eV is the correction for the cell's size, mostly for the ions' polarisation beyond it. The motion and its forces are only those within the cell. By the forces that set off that motion, the phonons' mean energy is 81 meV, and so the Huang–Rhys factor is 6.8. That makes the band 0.50 eV wide at half its height in the cold, and 0.52 eV at 300 K. The two states' parabolas cross 5.1 eV up, which is the classical barrier to capture without light. Any error in HSE06's gap passes into these energies. Stiff modes rule the phonons' mean energy, so the Huang–Rhys factor is a lower bound. The electron is taken from its band's edge, though by this method it first traps itself in this crystal, by 3.11 eV, which would lower the zero-phonon line by as much. In our tests in GaN, this method's emission peaks were 0.15 to 0.9 eV too low.", "These numbers aren't settled, and are only for information. With the Fermi level at the valence-band top, the formation energy came out at 3.99 eV at a charge of +2.", "With the Fermi level less than 2.71 eV below the conduction-band bottom its energy is below zero, so it would form until it had pushed the Fermi level back. No growth is in equilibrium with so unstable a crystal. Its own atoms' chemical potentials are on average 0.11 eV higher than those that are used, and one element's may be several times that, which would shift the formation energies, but not the levels.", "The size correction reaches 1.5 eV, so the energy at a charge of −2 is less sure. By this method, the last hole at a charge of +1 is bound hardly more deeply, if at all, than one that traps itself in the perfect crystal, which gains 1.03 eV with its self-interaction avoided. So it may belong or pass to the host, and that charge may not be stable. Each charge's spin was chosen in PBEsol, at a k-point that splits degenerate levels, so a higher one may be the true one. HSE06 often makes so wide a gap too narrow, by a few tenths of an eV or, in the widest, by over 2 eV, so levels may lie further from one edge or both than is given, and one just inside the true gap may be missed. The edges' error also passes into the formation energies of charged states, and of those with a shallow or localised carrier."]}, "run_times": {"this_property": ["Our DFT code, r²SCAN single point (12 atoms, 5×5×5 k-mesh): 5 s on 4 vCPUs (AMD EPYC).", "Our DFT code, HSE06 single point with band energies (12 atoms, 54 k-points, bands at 2 k-points): 20 s on 16 vCPUs (AMD EPYC).", "Our DFT code, r²SCAN single point with band energies (12 atoms, 250 k-points, bands at 4 k-points): 7 s on 4 vCPUs (AMD EPYC).", "Our DFT code, r²SCAN DFPT Γ-point phonons, permittivity and Born charges with their ground state (12 atoms, 5×5×5 k-mesh, further k-points of its own for the field's response): 13 s on 16 vCPUs (AMD EPYC).", "pydefect, finite-size charge corrections, 17 runs: 2 to 3 s each on 4 vCPUs, summing to 38 s.", "Its runs, timed or not, include those on the perfect crystal, and any on an element, but not those behind its hull of competing phases."]}}